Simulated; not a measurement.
{"formula": "LaSn3", "space_group": "Pm-3m", "property": "surface energy and work function", "of": {"face": "(1 1 1)", "termination": "LaSn3, with LaSn3 at 2.77 Å beneath it as cut"}, "method": {"name": "r²SCAN on a slab", "program": "dft", "known_error": "In our r²SCAN tests, work functions were 0.2 eV too low on average and up to 0.7 (37 faces of 16 crystals), and five elements' mean surface energies within 21% of measurement; compounds' are untested."}, "notes": ["The surface stress is rough: in our test on one face of a metal, it went from 0.8 to 1.9 N/m with the mesh and the thickness.", "The cut breaks 15.0 La–Sn (3.39 Å) and 15.0 Sn–Sn (3.39 Å) bonds per nm², for the two new faces together.", "The slab is bare and stoichiometric. A learned potential (PET-OMat) chose its cut and starting positions, from which r²SCAN relaxed it. A reconstruction may have been missed, and no other thickness was tried.", "The values leave out spin–orbit coupling.", "The remaining notes are on the crystal's structure and ground state.", "r²SCAN puts grey tin, the reference for Sn, about 0.1 eV per atom too far below white tin, the metal (against the real difference in Mehl et al., arXiv:2010.07168). So a metal's formation energy can be about 0.1 eV too high for each Sn atom, as our fit to measured intermetallics also finds, with a wide scatter. That changes its energy above the hull only where elemental Sn is a competing phase."], "values": {"surface_energy_J_per_m2": 0.51, "work_function_eV": 3.61, "tensile_surface_stress_averaged_over_directions_N_per_m": 0.2, "outer_atoms_move_out_from_slab_middle_A": {"La": -0.15, "Sn": 0.02}}, "structure": {"cell": {"a": 4.801}, "sites": [["La", "1a", 0, 0, 0], ["Sn", "3c", 0, 0.5, 0.5]], "relaxed_in": "r²SCAN", "starting_structure": "a measured one from the Crystallography Open Database", "slab": {"atoms": 24, "thickness_A": 16.6, "surface_cell": {"a": 6.79, "b": 6.79, "gamma": 60.0}}}, "ground_state": {"method": "r²SCAN", "program": "dft", "energy_above_hull_meV_per_atom": 3, "magnetic_order": "none"}, "run_times": {"this_property": ["The learned potential PET-OMat, first guess at the structure, which DFT may not use (4 atoms): 7 s on 4 vCPUs (AMD EPYC).", "The learned potential PET-OMat, screening and relaxations of candidate slabs, 3 runs (at most 112 atoms): from 15 s (1 face) to 42 s (9 faces) on 16 vCPUs (AMD EPYC), summing to 77 s.", "r²SCAN relaxation in a fixed cell, 5 runs (cell with vacuum): from 18 s (12 atoms, 64 k-points, 5 steps) to 91 s (40 atoms, 24 k-points, 5 steps) on 16 vCPUs (AMD EPYC), summing to 4.1 min.", "r²SCAN single point, 4 runs (cell with vacuum): from 18 s (24 atoms, 64 k-points) to 73 s (24 atoms, 72 k-points) on 16 vCPUs (AMD EPYC), summing to 3.2 min.", "r²SCAN single point, 6 runs: from 17 s (4 atoms, 1,536 k-points) to 74 s (8 atoms, 960 k-points) on 4 vCPUs (AMD EPYC), summing to 4.4 min.", "Together these used 2.6 vCPU-hours.", "These runs were for 5 cuts of its faces together."]}}